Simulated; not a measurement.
{"formula": "CaY2HfN4", "space_group": "P2/m", "property": "relaxed structure and formation energy", "method": {"name": "r²SCAN", "program": "dft", "known_error": "On compounds other than oxides and halides in our tests, it missed measured formation enthalpies by 0.06 eV per atom and volumes by 1.6% on average. Its competing phases and elements may have used any of our builds. Put on one zero, their energies agreed within 0.13 meV per atom in nine of ten, but about one magnetic run in fifty ended in another state."}, "notes": ["A learned potential took the relaxation's first steps, and DFT finished it. No distortion of lower symmetry was looked for, except any that an order of spins or orbitals brings, so the crystal may be unstable against one.", "The values with spin–orbit coupling rest on a further run, with no atom moved. All the others leave it out.", "The hull is built from a list of measured and predicted phases of these elements, in the same method. Most of those were relaxed by a learned potential and then loosely by DFT, which in a few left the potential's cell as it was.", "In our tests the cohesive energies of 22 transition metals missed by 0.4 eV per atom on average, and a compound carries its elements' errors in proportion.", "A label such as Y1 counts that element's sites, in the structure's order.", "The formation energy is relative to fcc Ca, hcp Y (ferromagnetic in r²SCAN, unlike the real metal; the moments lower that metal by about 40 meV per Y atom), hcp Hf and N₂ molecules.", "Our list of phases has no other structure of this formula, so none was compared."], "caution": "Some of these results are doubtful; see the notes after them.", "structure": {"cell": {"a": 5.829, "b": 3.386, "c": 5.889, "beta": 108.99}, "sites": [["Ca", "1a", 0, 0, 0], ["Y", "1e", 0.5, 0.5, 0], ["Y", "1g", 0.5, 0, 0.5], ["Hf", "1f", 0, 0.5, 0.5], ["N", "2m", 0.2366, 0, 0.7317], ["N", "2n", 0.245, 0.5, 0.2717]], "relaxed_in": "r²SCAN", "before_relaxation": {"source": "a calculated one from the Alexandria database", "space_group": "P2/m", "cell": {"a": 5.855, "b": 3.4, "c": 5.918, "beta": 109.03}, "sites": [["Ca", "1a", 0, 0, 0], ["Y", "1e", 0.5, 0.5, 0], ["Y", "1g", 0.5, 0, 0.5], ["Hf", "1f", 0, 0.5, 0.5], ["N", "2m", 0.2356, 0, 0.7311], ["N", "2n", 0.2442, 0.5, 0.2715]]}}, "values": {"formation_energy_eV_per_atom": -1.794, "energy_above_hull_meV_per_atom": 95, "cohesive_energy_eV_per_atom": 6.27, "band_gap_eV": 0.0, "states_at_fermi_level_per_eV_per_atom": 0.008, "unenhanced_sommerfeld_coefficient_mJ_per_K2_per_mol_of_atoms": 0.019, "density_g_per_cm3": 6.83, "volume_Å3_per_atom": 13.74, "magnetic_order": "none", "formation_energy_with_spin_orbit_eV_per_atom": -1.792, "band_gap_with_spin_orbit_eV": 0.0, "states_at_fermi_level_with_spin_orbit_per_eV_per_atom": 0.008, "dimensions_of_bonding": 3, "is_polar": false, "nearest_neighbours_Å": {"Hf–N": 2.26, "Y–N": 2.36, "Ca–N": 2.41}, "neighbours": {"Ca": "6 N (2 at 2.41 and 4 at 2.45 Å) [CaN₆ octahedron, angles 85 to 95°]", "Y1": "6 N (4 at 2.48 and 2 at 2.51 Å), 4 Ca at 3.37 Å, 6 Y (2 at 3.39 and 4 at 3.40 Å) and 2 Hf at 3.40 Å [YN₆ octahedron, angles 86 to 94°]", "Y2": "6 N at 2.36 Å, 4 Hf at 3.37 Å, 6 Y (2 at 3.39 and 4 at 3.40 Å) and 2 Ca at 3.40 Å [YN₆ octahedron, angles 86 to 94°]", "Hf": "6 N (2 at 2.26 and 4 at 2.33 Å), 6 Y (4 at 3.37 and 2 at 3.40 Å), 2 Hf at 3.39 Å and 4 Ca at 3.40 Å [HfN₆ octahedron, angles 87 to 93°]", "N1": "2 Hf at 2.33 Å, 3 Y (1 at 2.36 and 2 at 2.48 Å) and 1 Ca at 2.41 Å", "N2": "1 Hf at 2.26 Å, 3 Y (2 at 2.36 and 1 at 2.51 Å) and 2 Ca at 2.45 Å"}, "shortest_distances_of_other_pairs_Å": {"Ca–Ca": 3.39}, "lowest_mixture_of_other_formulas": [{"formula": "YN", "space_group": "Fm-3m", "share_of_atoms": 0.5, "formation_energy_eV_per_atom": -1.959, "structure_is_from": "the Materials Project"}, {"formula": "CaHfN2", "space_group": "R-3m", "share_of_atoms": 0.5, "formation_energy_eV_per_atom": -1.818, "structure_is_from": "the Materials Project"}], "energy_above_that_mixture_meV_per_atom": 95}, "notes_on_the_results": {"notes": ["The states at the Fermi level are averaged over about 0.1 eV. The mesh of k-points doesn't resolve so few, so they and the Sommerfeld coefficient are only rough.", "Through its 6 N, Ca shares edges with 2 Ca, 6 Y and 4 Hf, and corners with 6 Y. Through its 6 N, Y1 shares edges with 4 Ca, 6 Y and 2 Hf, and corners with 6 Hf. Through its 6 N, Y2 shares edges with 2 Ca, 6 Y and 4 Hf, and corners with 6 Ca. Through its 6 N, Hf shares edges with 4 Ca, 6 Y and 2 Hf, and corners with 6 Y.", "No lower state came from starting with parallel spins.", "Any gap is under 0.05 eV, as the valence and conduction bands touch or nearly do. They are at most 0.01 eV apart.", "With spin–orbit coupling any gap is at most 0.01 eV.", "Its bands, in r²SCAN, touch or overlap only slightly, and that functional can close a real gap."]}, "run_times": {"relaxation_and_ground_state": ["The learned potential PET-MAD, first guess at the structure, which DFT may not use (8 atoms): 12 s on 4 vCPUs (AMD EPYC).", "r²SCAN single point, 4 runs (8 atoms): from 10 s (300 k-points, light settings) to 20 s (300 k-points, spin-polarised, light settings) on 4 vCPUs (AMD EPYC), summing to 56 s.", "r²SCAN single point (8 atoms, 864 k-points): 11 s on 16 vCPUs (AMD EPYC).", "r²SCAN relaxation (8 atoms, 336 k-points, 5 steps): 13 s on 16 vCPUs (AMD EPYC).", "r²SCAN single point with band energies, 2 runs (8 atoms, 384 k-points): 8 s (bands at 514 k-points) and 12 s (bands at 1,812 k-points) on 16 vCPUs (AMD EPYC).", "r²SCAN single point with band energies (8 atoms, 384 k-points, bands at 12 k-points): 14 s on 4 vCPUs (AMD EPYC).", "r²SCAN single point with density of states (8 atoms, 180 k-points, 1,440-point k-mesh for the density of states): 12 s on 16 vCPUs (AMD EPYC).", "r²SCAN+SOC single point with density of states (8 atoms, 180 k-points, 1,440-point k-mesh for the density of states): 65 s on 16 vCPUs (AMD EPYC).", "r²SCAN+SOC single point with band energies (8 atoms, 180 k-points, bands at 15 k-points): 13 s on 16 vCPUs (AMD EPYC).", "Together these used 41 vCPU-minutes."]}}